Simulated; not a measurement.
{"formula": "Mn2CoIn", "space_group": "Imm2", "property": "Bader charges", "method": {"name": "r²SCAN, with Bader's analysis of the density", "program": "our DFT code", "known_error": "In our tests on over 100 crystals, our DFT code's and VASP's mean charges of an element differed by 0.01 e in the median, and by about 0.3 e at most, in perchlorates, where our DFT code's match a calculation with all the electrons."}, "notes": ["Sites are numbered by element in the order of the structure's list, and are given only where an element's atoms differ by 0.05 e or more.", "A Bader charge is not an oxidation state: in a salt it's usually smaller, and in an alloy it also counts how the atoms share the space.", "Our own script averages the atoms' charges, and gives any maximum of the density on a bond between two like atoms of a non-metal or metalloid to those atoms.", "Electrons between the atoms, as in an electride, count as an atom's unless the density has a maximum there.", "The remaining notes are on the crystal's structure and ground state.", "r²SCAN puts the magnetic metals Cr, Fe and Co too low in energy beside many of their compounds, so one that has been made can seem unstable, most of all where that element is among its competing phases.", "r²SCAN can give a metal moments that are too large, or that the real one lacks, and can choose the wrong order.", "r²SCAN's large moments on Mn made several metals' volumes over 5% too large in our tests."], "caution": "The crystal's structure or ground state is in some doubt; see the notes after the results.", "structure": {"cell": {"a": 3.29, "b": 4.349, "c": 8.462}, "sites": [["Mn", "2a", 0, 0, 0], ["Mn", "2b", 0, 0.5, 0.2471], ["Co", "2a", 0, 0, 0.5163], ["In", "2b", 0, 0.5, 0.7646]], "relaxed_in": "r²SCAN", "starting_structure": "a calculated one from the Materials Project"}, "values": {"mean_charges_e": {"Mn": 0.31, "Co": -0.41, "In": -0.21}, "charges_of_unlike_sites_e": {"Mn1": 0.34, "Mn2": 0.27}, "mean_basin_volumes_Å3": {"Mn": 13.5, "Co": 15.0, "In": 18.6}}, "ground_state": {"method": "r²SCAN", "program": "our DFT code", "energy_above_hull_meV_per_atom": 124, "magnetic_order": "antiferromagnetic"}, "notes_on_the_results": {"notes": ["The remaining notes are on the crystal's structure and ground state.", "The crystal's relaxation began in space group F-43m with 4 atoms in the primitive cell, and didn't keep that symmetry.", "Against the structure on which the magnetic orders were first compared, the lowest one's relaxation strains the crystal by up to 35.1% and shifts atoms by up to 0.07 Å."]}, "run_times": {"this_property": ["Our DFT code, r²SCAN single point with Bader charges (8 atoms, 704 k-points, spin-polarised): 28 s on 16 vCPUs (AMD EPYC)."]}}